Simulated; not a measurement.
{"formula": "Ru5Ir", "space_group": "Cm", "property": "relaxed structure and formation energy", "method": {"name": "r²SCAN", "program": "dft", "known_error": "On alloys and other crystals with few anions or none in our tests, it missed measured formation enthalpies by 0.05 eV per atom and volumes by 1.5% on average. Its competing phases and elements may have used any of our builds. Put on one zero, their energies agreed within 0.13 meV per atom in nine of ten, but about one magnetic run in fifty ended in another state."}, "notes": ["A learned potential took the relaxation's first steps, and DFT finished it. No distortion of lower symmetry was looked for, except any that an order of spins or orbitals brings, so the crystal may be unstable against one.", "The values with spin–orbit coupling rest on a further run, with no atom moved. All the others leave it out.", "The hull is built from a list of measured and predicted phases of these elements, in the same method. Most of those were relaxed by a learned potential and then loosely by DFT, which in a few left the potential's cell as it was.", "In our tests the cohesive energies of 22 transition metals missed by 0.4 eV per atom on average, and a compound carries its elements' errors in proportion.", "The states at the Fermi level are averaged over about 0.1 eV.", "A label such as Ru1 counts that element's sites, in the structure's order.", "The formation energy is relative to hcp Ru and fcc Ir."], "caution": "Some of these results are doubtful; see the notes after them.", "structure": {"cell": {"a": 9.759, "b": 2.709, "c": 6.353, "beta": 103.58}, "sites": [["Ru", "2a", 0, 0, 0], ["Ru", "2a", 0.0551, 0, 0.6084], ["Ru", "2a", 0.334, 0, 0.6642], ["Ru", "2a", 0.3898, 0, 0.2795], ["Ru", "2a", 0.6667, 0, 0.334], ["Ir", "2a", 0.7227, 0, 0.9439]], "relaxed_in": "r²SCAN", "before_relaxation": {"source": "a calculated one from the Alexandria database", "space_group": "Cm", "cell": {"a": 9.85, "b": 2.732, "c": 6.411, "beta": 103.54}, "sites": [["Ru", "2a", 0, 0, 0], ["Ru", "2a", 0.0547, 0, 0.6078], ["Ru", "2a", 0.3338, 0, 0.6644], ["Ru", "2a", 0.3893, 0, 0.2786], ["Ru", "2a", 0.6667, 0, 0.3336], ["Ir", "2a", 0.7222, 0, 0.9432]]}}, "values": {"formation_energy_eV_per_atom": -0.033, "energy_above_hull_meV_per_atom": 6, "cohesive_energy_eV_per_atom": 6.47, "band_gap_eV": 0.0, "states_at_fermi_level_per_eV_per_atom": 0.76, "unenhanced_sommerfeld_coefficient_mJ_per_K2_per_mol_of_atoms": 1.78, "density_g_per_cm3": 14.19, "volume_Å3_per_atom": 13.6, "magnetic_order": "none", "formation_energy_with_spin_orbit_eV_per_atom": -0.034, "band_gap_with_spin_orbit_eV": 0.0, "states_at_fermi_level_with_spin_orbit_per_eV_per_atom": 0.76, "dimensions_of_bonding": 3, "is_polar": true, "nearest_neighbours_Å": {"Ru–Ru": 2.63, "Ru–Ir": 2.65}, "neighbours": {"Ru1": "3 Ir at 2.65 Å and 9 Ru at 2.65 to 2.72 Å [anticuboctahedron]", "Ru2": "10 Ru at 2.64 to 2.71 Å and 2 Ir at 2.72 Å [anticuboctahedron]", "Ru3": "10 Ru at 2.63 to 2.72 Å and 2 Ir at 2.66 Å [anticuboctahedron]", "Ru4": "10 Ru at 2.63 to 2.71 Å and 2 Ir at 2.72 Å [anticuboctahedron]", "Ru5": "11 Ru at 2.64 to 2.71 Å and 1 Ir at 2.66 Å [anticuboctahedron]", "Ir": "10 Ru (3 at 2.65, 3 at 2.66 and 4 at 2.72 Å) and 2 Ir at 2.71 Å [anticuboctahedron]"}, "lowest_mixture_of_other_formulas": [{"formula": "Ru3Ir", "space_group": "P6_3/mmc", "share_of_atoms": 0.667, "formation_energy_eV_per_atom": -0.058, "structure_is_from": "the Materials Project"}, {"formula": "Ru", "share_of_atoms": 0.333}], "energy_above_that_mixture_meV_per_atom": 6}, "notes_on_the_results": {"notes": ["Another structure of this formula, one from Alexandria in space group P-62m, lies 6 meV per atom below the crystal. That structure has a formation energy of −0.039 eV per atom and 13.6 Å³ per atom, and is listed with 6 atoms in its primitive cell. On its own mesh of k-points, that structure's gap is zero in r²SCAN.", "No lower state came from starting with parallel spins."]}, "run_times": {"relaxation_and_ground_state": ["The learned potential PET-MAD, first guess at the structure, which DFT may not use (6 atoms): 10 s on 4 vCPUs (Intel Xeon).", "r²SCAN single point, 5 runs (6 atoms): from 9 s (120 k-points, spin-polarised) to 36 s (1,152 k-points) on 4 vCPUs (Intel Xeon), summing to 1.9 min.", "r²SCAN relaxation, 2 runs (6 atoms, 4 steps): 9 s (480 k-points) and 9 s (1,152 k-points) on 16 vCPUs (AMD EPYC).", "r²SCAN single point with band energies (6 atoms, 576 k-points, bands at 776 k-points): 23 s on 16 vCPUs (Intel Xeon).", "r²SCAN single point with density of states (6 atoms, 240 k-points, 1,920-point k-mesh for the density of states): 12 s on 16 vCPUs (AMD EPYC).", "r²SCAN+SOC single point with density of states (6 atoms, 240 k-points, 1,920-point k-mesh for the density of states): 31 s on 16 vCPUs (AMD EPYC).", "Together these used 31 vCPU-minutes."]}}